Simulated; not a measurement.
{"formula": "Cs2SnGe3O9", "space_group": "P6_3/m", "property": "effective masses", "method": {"name": "r²SCAN without spin–orbit coupling or phonons, as the bare bands' conductivity masses, averaged over each edge's carriers at 300 K", "program": "The DFT code and BoltzTraP2 26.3.1", "known_error": "We have no test on bands as narrow as its holes', whose masses depend strongly on the functional, and whose real carriers often hop as small polarons, while in our tests the electrons' masses of 12 semiconductors were 8% off HSE06's."}, "notes": ["A carrier's mass is the harmonic mean over directions.", "The distance to the next band is the least at one k-point, among the states within 0.1 eV of the edge.", "The remaining notes are on the crystal's structure and ground state.", "The gap in r²SCAN is typically 20 to 30% too narrow, by our tests."], "values": {"electron_mass_mₑ": 0.39, "electron_masses_by_direction_mₑ": {"in the ab plane": 0.42, "along c": 0.34}, "electron_density_of_states_mass_mₑ": 0.39, "effective_density_of_conduction_states_at_300_K_per_cm3": 6e+18, "conduction_bottom_at": "Γ", "distance_to_the_next_conduction_band_eV": 1.81, "hole_mass_mₑ": 4.0, "hole_masses_by_direction_mₑ": {"in the ab plane": 6.7, "along c": 2.2}, "hole_density_of_states_mass_mₑ": 7.7, "effective_density_of_valence_states_at_300_K_per_cm3": 5.4e+20, "valence_top_at": "M", "distance_to_the_next_valence_band_eV": 0.0}, "structure": {"cell": {"a": 7.316, "c": 10.511}, "sites": [["Cs", "4f", "1/3", "2/3", 0.0592], ["Sn", "2b", 0, 0, 0], ["Ge", "6h", 0.3742, 0.2336, 0.25], ["O", "6h", 0.4951, 0.076, 0.25], ["O", "12i", 0.031, 0.2466, 0.6088]], "relaxed_in": "r²SCAN", "starting_structure": "a measured one from the Crystallography Open Database"}, "ground_state": {"method": "r²SCAN", "program": "dft", "energy_above_hull_meV_per_atom": 0, "magnetic_order": "none"}, "run_times": {"this_property": ["r²SCAN single point with band energies, 5 runs (30 atoms, 48 k-points): from 13 s (bands at 24 k-points) to 53 s (bands at 320 k-points) on 16 vCPUs (AMD EPYC), summing to 2.9 min.", "BoltzTraP2, band interpolation and Boltzmann transport (30 atoms, 9 bands, 307 irreducible k-points): 4 s on 4 vCPUs (Intel Xeon).", "Together these used 47 vCPU-minutes."]}}